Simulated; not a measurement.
{"material": "amorphous SiO₂/largely crystalline HfO₂ with an oxide layer of 50% Ge and 50% Lu, at 10.9×10¹⁴ cations/cm²", "family": "thinner and thicker dipole layers between amorphous silica and largely crystalline hafnia", "design": {"dopant": "Ge", "codopant": "Lu", "share": 50, "cations": 12}, "added_cations_1e14_per_cm2": {"Ge": 5.44, "Lu": 5.44}, "method": "Learned potentials made this structure. NEP89 quenched the two films, and PET-MAD relaxed them, and then, with every mass set to 25 u, melted the middle of the stack at 5000 K, held it at 3200 K for 4.5 ps, cooled it to 1400 K in 9 ps and then to 100 K, and relaxed it. r²SCAN at 500 eV (PAW, Γ point, dipole correction) then relaxed it for up to 12 steps, towards 0.12 eV/Å. Atoms tagged 0 stayed where the potentials put them, and those tagged 2 moved as one body. The undoped stacks' and crystalline oxides' values were calculated beforehand in the DFT code, with the same PAW files. A threshold shift is the vacuum step of a blank, which is the same stack with a layer of HfO₂, less this stack's. The blank's layer has as many cations as this one. What HSE06 adds to the blank is taken from a blank with eight. No cell was tested for whether bonds still join the silica to the hafnia.", "check_against_measurements": "At this dose the method failed its check. With La, Al and Y, mean shifts from the blank were 0.37 V off, where predicting no shift gives 0.29, though the three came out in the measured order. From the stack with no layer, which wasn't the check's zero, they were 0.20 V off. The measured values were interpolated or scaled from other doses, and the other elements and quantities are unchecked at this one. No measured shift was compared for Ge. No measured shift was compared for Lu.", "limits": "There is no silicon channel, gate metal or fixed charge, and the layer was put at the interface by hand. The potentials have no explicit long-range electrostatics. PET-MAD's energies favour large dipoles more than r²SCAN's do, so it probably exaggerates differences between layers. The slab's free faces can set its gap. The melt's height is fixed by an assumed volume for each oxide, which the added thickness mostly repeats.", "note": "This is one small glass. Its step scatters from glass to glass by 0.6 to 1.2 V, depending on the layer, so only the mean of many is a prediction. A state's shares are as the DFT code divides it among the atoms, and another division would give other shares.", "zero_of_the_shifts": "The blank only adds HfO₂ to HfO₂, which should shift nothing, yet its vacuum step lies 0.41 ± 0.05 V from that of the stack with no layer, for an unknown cause. So the zero of these shifts is unsure by about that much, and those from the blank were mostly more negative than the measured ones. This layer's mean shift is negative from the blank and positive from the stack with no layer, so the calculation doesn't show which way it moves a threshold.", "threshold_shift_of_all_cells_V": {"mean": -0.181, "standard_error": 0.082, "cells": 127, "mean_from_the_stack_with_no_layer": 0.219}, "r2SCAN": {"vacuum_step_hafnia_less_silica_eV": 0.589, "slab_gap_eV": 2.88, "highest_filled_state_shares": {"O": 0.96, "Si": 0.0, "Hf": 0.04, "Lu": 0.0, "Ge": 0.0}, "lowest_empty_state_shares": {"O": 0.62, "Si": 0.05, "Hf": 0.06, "Lu": 0.06, "Ge": 0.21}, "threshold_shift_V": -2.047, "largest_force_left_eV_per_angstrom": 0.069, "dopants": {"Ge": {"effective_coordination_number": 3.93, "oxygen_bond_angstrom": 1.756, "share_of_its_oxygens_on_Si": 0.18, "share_of_its_oxygens_on_Hf": 0.68}, "Lu": {"effective_coordination_number": 4.86, "oxygen_bond_angstrom": 2.186, "share_of_its_oxygens_on_Si": 0.38, "share_of_its_oxygens_on_Hf": 0.55}}, "Si_O_Si_bridges": 42, "oxygens_on_one_Si": 12, "O_O_bonds": 0}, "structure_from_the_learned_potentials": {"cell_angstrom": [10.5, 10.5, 30.0], "elements": "O O O O O O O O O Si O O Si Si O Si Si Si O O O O O O O Si O O O O O Si O O O O O O O O O O Si Si Si O Si O O O Si O O O Si Si O O Si Si Si O Si O Si Si O O Si O Si Si O Hf O O O O O O O Hf Hf O O O Hf Hf O Hf O O O Hf Hf O Hf O O O Hf O O O O O O Hf O O O O Hf O O Hf O Hf Hf O O O O Hf O Hf O O O O O Hf O Hf Hf O Hf Hf O Hf O Hf O O O Lu O O O Ge O Ge Ge O O Ge Lu Ge O O Lu Ge O O O O O O Lu O Lu Lu O O O O O", "tags": "100100010010101110101101110110001101111000110010000000101110111110110000222121121221112121122211111112121211212221111122122112111222221221222122111111111111111111111111111111111", "positions_angstrom": [[2.064, 2.315, 10.05], [7.977, 2.748, 6.676], [0.426, 9.484, 7.258], [9.644, 6.838, 17.1], [2.584, 2.646, 5.548], [4.185, 0.449, 6.009], [9.515, 9.741, 5.071], [1.974, 5.994, 9.816], [2.039, 4.202, 7.574], [7.746, 1.691, 7.871], [0.01, 9.712, 12.225], [6.371, 1.012, 7.414], [3.152, 1.821, 8.941], [0.568, 9.525, 5.631], [8.534, 3.004, 11.594], [5.082, 4.388, 9.147], [2.632, 7.318, 10.561], [9.56, 9.828, 8.046], [5.426, 9.022, 10.601], [1.297, 8.131, 5.134], [8.441, 6.145, 9.952], [4.326, 2.93, 8.656], [8.597, 4.931, 5.434], [8.844, 8.063, 11.66], [7.54, 2.125, 9.407], [1.681, 2.73, 11.594], [0.085, 3.268, 6.046], [0.536, 3.894, 11.644], [6.6, 6.83, 11.804], [8.351, 9.051, 7.29], [9.152, 0.88, 7.876], [5.559, 10.349, 6.667], [9.671, 3.408, 13.922], [9.087, 5.549, 12.365], [2.138, 6.81, 7.31], [3.978, 0.512, 9.653], [9.799, 9.33, 9.56], [3.155, 2.866, 12.286], [1.488, 7.788, 11.514], [9.245, 4.48, 8.018], [2.243, 1.184, 7.7], [7.773, 6.522, 7.385], [8.167, 6.61, 11.449], [5.351, 7.9, 11.813], [9.147, 3.828, 6.51], [1.614, 5.299, 5.251], [9.58, 3.895, 12.415], [8.038, 7.598, 5.048], [1.598, 0.23, 5.298], [6.657, 4.666, 8.645], [1.607, 3.85, 6.056], [4.051, 5.562, 8.568], [10.165, 6.702, 6.414], [6.602, 9.758, 5.527], [7.684, 1.756, 10.981], [1.216, 6.734, 5.975], [2.821, 10.158, 12.274], [5.313, 8.761, 13.178], [4.434, 9.42, 9.337], [2.69, 1.112, 6.131], [9.333, 6.641, 15.458], [4.022, 6.976, 11.484], [9.373, 9.517, 11.097], [3.169, 8.426, 9.476], [1.346, 10.49, 12.73], [8.066, 5.465, 8.566], [5.083, 4.376, 10.728], [8.426, 0.303, 11.158], [8.619, 6.443, 6.012], [5.19, 9.317, 7.899], [2.451, 5.576, 8.322], [8.099, 9.102, 5.678], [5.496, 3.965, 23.134], [4.026, 7.465, 24.522], [2.73, 2.218, 24.897], [4.49, 2.843, 18.495], [5.172, 9.215, 24.947], [7.339, 3.543, 18.817], [8.491, 8.839, 19.476], [8.025, 3.966, 22.944], [1.997, 7.502, 14.563], [6.612, 5.715, 23.425], [1.362, 2.218, 23.422], [1.45, 2.11, 21.283], [1.308, 5.764, 21.243], [6.206, 7.776, 18.862], [1.363, 9.217, 23.419], [5.872, 4.884, 15.428], [10.424, 2.215, 24.948], [2.417, 7.39, 20.679], [6.629, 5.693, 21.347], [2.731, 9.22, 24.894], [2.729, 5.721, 24.896], [4.026, 0.465, 24.524], [0.895, 3.964, 20.352], [5.292, 0.061, 17.864], [2.902, 2.973, 17.27], [7.448, 0.677, 18.893], [1.39, 3.64, 15.812], [5.825, 3.48, 13.806], [7.752, 4.023, 20.786], [2.776, 7.467, 22.937], [0.026, 4.969, 18.697], [5.171, 5.714, 24.947], [2.187, 6.289, 17.178], [7.98, 5.718, 24.901], [10.239, 1.348, 15.847], [3.271, 10.102, 17.888], [0.246, 3.968, 23.135], [6.807, 9.308, 21.312], [0.247, 7.467, 23.134], [10.424, 9.217, 24.947], [9.277, 7.466, 24.527], [8.868, 9.637, 17.015], [7.027, 2.132, 21.212], [8.175, 5.124, 17.752], [9.998, 0.315, 20.329], [2.211, 5.44, 15.21], [4.025, 3.964, 24.525], [8.026, 0.467, 22.942], [3.658, 6.039, 20.031], [7.982, 2.219, 24.902], [8.027, 7.466, 22.943], [7.06, 9.392, 17.909], [1.804, 3.178, 18.811], [6.613, 2.217, 23.427], [0.815, 7.665, 19.256], [7.886, 5.89, 15.53], [9.566, 3.419, 20.635], [2.776, 0.467, 22.938], [5.498, 0.467, 23.135], [9.278, 0.465, 24.526], [0.247, 0.467, 23.131], [1.361, 5.718, 23.421], [6.161, 2.075, 18.061], [5.172, 2.216, 24.952], [6.614, 9.216, 23.424], [8.017, 0.348, 20.816], [5.5, 7.466, 23.134], [9.276, 3.966, 24.528], [7.981, 9.219, 24.9], [7.34, 7.434, 20.525], [2.773, 3.967, 22.94], [10.423, 5.717, 24.949], [1.815, 0.255, 19.112], [10.364, 9.514, 18.537], [6.277, 1.601, 11.687], [3.446, 8.413, 19.008], [9.082, 3.765, 16.652], [6.391, 1.939, 14.468], [8.315, 5.906, 19.592], [2.076, 9.022, 15.336], [10.215, 3.029, 15.583], [0.946, 1.52, 12.386], [7.776, 0.986, 14.229], [5.289, 9.521, 14.765], [4.35, 1.082, 12.026], [0.668, 6.405, 18.056], [0.094, 5.736, 14.949], [1.501, 9.223, 16.947], [4.409, 6.6, 18.282], [1.233, 0.47, 20.769], [1.172, 10.152, 14.339], [4.949, 6.028, 14.221], [1.582, 9.315, 21.302], [9.493, 7.976, 14.546], [6.604, 9.17, 15.8], [5.045, 0.728, 14.196], [4.25, 4.823, 12.563], [3.872, 4.468, 16.067], [0.487, 6.936, 13.068], [9.228, 10.226, 15.052], [2.975, 1.166, 16.662], [3.821, 9.183, 15.731], [2.233, 5.334, 13.252], [6.298, 2.615, 16.127], [6.152, 5.453, 17.357]]}, "structure_after_r2SCAN": {"cell_angstrom": [10.5, 10.5, 30.0], "elements": "O O O O O O O O O Si O O Si Si O Si Si Si O O O O O O O Si O O O O O Si O O O O O O O O O O Si Si Si O Si O O O Si O O O Si Si O O Si Si Si O Si O Si Si O O Si O Si Si O Hf O O O O O O O Hf Hf O O O Hf Hf O Hf O O O Hf Hf O Hf O O O Hf O O O O O O Hf O O O O Hf O O Hf O Hf Hf O O O O Hf O Hf O O O O O Hf O Hf Hf O Hf Hf O Hf O Hf O O O Lu O O O Ge O Ge Ge O O Ge Lu Ge O O Lu Ge O O O O O O Lu O Lu Lu O O O O O", "tags": "100100010010101110101101110110001101111000110010000000101110111110110000222121121221112121122211111112121211212221111122122112111222221221222122111111111111111111111111111111111", "positions_angstrom": [[2.055, 2.385, 10.011], [7.977, 2.748, 6.676], [0.426, 9.484, 7.258], [9.47, 7.142, 17.047], [2.584, 2.646, 5.548], [4.185, 0.449, 6.009], [9.515, 9.741, 5.071], [1.98, 6.012, 9.806], [2.039, 4.202, 7.574], [7.746, 1.691, 7.871], [-0.027, 9.739, 12.235], [6.371, 1.012, 7.414], [3.148, 1.851, 8.933], [0.568, 9.525, 5.631], [8.438, 3.13, 11.584], [5.08, 4.404, 9.164], [2.574, 7.387, 10.52], [9.56, 9.828, 8.046], [5.401, 9.07, 10.578], [1.297, 8.131, 5.134], [8.37, 6.216, 9.933], [4.332, 2.946, 8.654], [8.597, 4.931, 5.434], [8.746, 8.165, 11.621], [7.549, 2.162, 9.388], [1.569, 2.84, 11.522], [0.085, 3.268, 6.046], [0.431, 4.001, 11.52], [6.517, 6.934, 11.814], [8.351, 9.051, 7.29], [9.152, 0.88, 7.876], [5.559, 10.349, 6.667], [9.671, 3.595, 13.872], [9.002, 5.67, 12.334], [2.138, 6.81, 7.31], [3.952, 0.54, 9.624], [9.775, 9.386, 9.572], [2.998, 3.022, 12.283], [1.374, 7.872, 11.381], [9.245, 4.48, 8.018], [2.243, 1.184, 7.7], [7.773, 6.522, 7.385], [8.075, 6.706, 11.426], [5.274, 8.014, 11.84], [9.147, 3.828, 6.51], [1.614, 5.299, 5.251], [9.513, 4.033, 12.367], [8.038, 7.598, 5.048], [1.598, 0.23, 5.298], [6.657, 4.666, 8.645], [1.607, 3.85, 6.056], [4.051, 5.562, 8.568], [10.165, 6.702, 6.414], [6.602, 9.758, 5.527], [7.637, 1.847, 10.983], [1.216, 6.734, 5.975], [2.73, 10.32, 12.258], [5.231, 8.953, 13.154], [4.413, 9.458, 9.33], [2.69, 1.112, 6.131], [9.164, 6.911, 15.414], [3.938, 7.096, 11.49], [9.327, 9.604, 11.103], [3.142, 8.469, 9.426], [1.249, 10.64, 12.711], [8.066, 5.465, 8.566], [5.027, 4.439, 10.743], [8.415, 0.412, 11.18], [8.619, 6.443, 6.012], [5.19, 9.317, 7.899], [2.451, 5.576, 8.322], [8.099, 9.102, 5.678], [5.204, 4.321, 23.103], [3.734, 7.821, 24.491], [2.438, 2.574, 24.866], [4.333, 3.147, 18.496], [4.88, 9.571, 24.916], [7.162, 3.853, 18.766], [8.318, 9.149, 19.484], [7.733, 4.322, 22.913], [1.858, 7.782, 14.535], [6.32, 6.071, 23.394], [1.069, 2.574, 23.391], [1.188, 2.472, 21.258], [1.044, 6.122, 21.206], [6.005, 8.111, 18.874], [1.071, 9.573, 23.388], [5.713, 5.16, 15.415], [10.132, 2.571, 24.917], [2.19, 7.727, 20.68], [6.385, 6.046, 21.312], [2.439, 9.576, 24.863], [2.437, 6.077, 24.864], [3.734, 0.821, 24.493], [0.653, 4.314, 20.339], [5.126, 0.356, 17.824], [2.737, 3.284, 17.289], [7.263, 0.984, 18.885], [1.23, 3.919, 15.826], [5.667, 3.709, 13.76], [7.496, 4.361, 20.763], [2.484, 7.823, 22.906], [-0.224, 5.282, 18.655], [4.878, 6.07, 24.916], [2.008, 6.564, 17.152], [7.688, 6.074, 24.87], [10.08, 1.607, 15.869], [3.097, 10.429, 17.903], [-0.046, 4.324, 23.104], [6.573, 9.666, 21.271], [-0.045, 7.823, 23.103], [10.132, 9.573, 24.916], [8.984, 7.822, 24.496], [8.701, 9.942, 17.032], [6.762, 2.469, 21.163], [8.016, 5.409, 17.747], [9.786, 0.677, 20.297], [2.061, 5.697, 15.189], [3.732, 4.32, 24.494], [7.734, 0.823, 22.912], [3.472, 6.387, 20.092], [7.69, 2.575, 24.871], [7.735, 7.822, 22.912], [6.891, 9.693, 17.923], [1.648, 3.587, 18.821], [6.321, 2.573, 23.396], [0.626, 7.96, 19.203], [7.718, 6.172, 15.455], [9.313, 3.777, 20.612], [2.483, 0.823, 22.907], [5.206, 0.823, 23.104], [8.986, 0.821, 24.495], [-0.045, 0.823, 23.1], [1.069, 6.074, 23.39], [5.988, 2.366, 18.055], [4.88, 2.572, 24.921], [6.322, 9.572, 23.393], [7.8, 0.706, 20.815], [5.208, 7.822, 23.103], [8.984, 4.322, 24.498], [7.689, 9.575, 24.869], [7.158, 7.774, 20.546], [2.481, 4.323, 22.909], [10.131, 6.073, 24.918], [1.656, 0.618, 19.115], [10.186, 9.827, 18.553], [6.199, 1.677, 11.611], [3.246, 8.729, 18.999], [8.898, 4.068, 16.572], [6.252, 2.201, 14.469], [8.085, 6.233, 19.565], [1.946, 9.289, 15.343], [10.073, 3.285, 15.588], [0.785, 1.614, 12.237], [7.662, 1.304, 14.196], [5.164, 9.741, 14.742], [4.258, 1.257, 12.035], [0.476, 6.701, 18.01], [-0.061, 6.022, 14.912], [1.364, 9.518, 16.944], [4.236, 6.917, 18.332], [1.019, 0.823, 20.755], [1.078, 10.439, 14.33], [4.792, 6.26, 14.163], [1.304, 9.645, 21.266], [9.334, 8.255, 14.513], [6.497, 9.467, 15.774], [4.935, 0.949, 14.162], [4.101, 4.973, 12.556], [3.714, 4.729, 16.034], [0.361, 7.219, 13.047], [9.057, 10.489, 15.075], [2.801, 1.476, 16.668], [3.698, 9.436, 15.708], [2.08, 5.566, 13.227], [6.13, 2.892, 16.11], [5.98, 5.799, 17.311]]}, "run_times": ["melt and quench of 2 cells with the learned potential PET-MAD, 64 runs (177 atoms): 4,263 to 6,006 s each on 4 vCPUs (AMD EPYC).", "r²SCAN relaxation, 127 runs (177 atoms): 154 to 1,325 s each on 16 vCPUs (AMD EPYC, Intel Xeon).", "HSE06 single point, 4 runs (177 atoms): 616 to 988 s each on 16 vCPUs (AMD EPYC, Intel Xeon).", "r²SCAN relaxation (177 atoms): 655 s on 16 vCPUs (Intel Xeon)."]}